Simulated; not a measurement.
{"formula": "TiO2", "space_group": "Pnma", "property": "phonon spectrum", "method": {"name": "harmonic phonons by finite displacements in r²SCAN", "program": "The DFT code for the forces and phonopy 4.13 for the interpolation, with our own scripts for the force constants and sums", "known_error": "In our tests of r²SCAN on insulators without moments, the highest optical frequency at Γ, without any longitudinal shift, was typically 1.3% from the measured one (91 crystals) and the entropy at 298 K 1.2% (62), with nine in ten within about 6 and 4%, but one soft polar mode was 30% too low."}, "notes": ["The force constants are from frozen waves at 10 distinct wavevectors, on a superlattice that is at least 11 Å across.", "The LO–TO splitting is from Born charges and ε∞ found by perturbation theory with r²SCAN.", "The sums over the modes are given whether or not the crystal survives to each temperature, and leave out anharmonicity and thermal expansion.", "An instability between the calculated wavevectors could be missed, as could a weak one to a uniform strain.", "The Debye temperature is that of a Debye spectrum with the same mean frequency, and can lie far from the usual one, which rests on the sound waves.", "The dispersion's lines are in the reciprocal axes of the conventional cell, and run from Γ up to the wave that doubles the primitive cell. A point with * is interpolated, which is least sure for the lowest branches, and can make a real mode imaginary. At ζ = 0 the longitudinal modes have their shift for that direction.", "Wavevectors q are in the reciprocal axes of the conventional cell.", "The remaining notes are on the crystal's structure and ground state.", "A real form can lie above another if it is made at high pressure or temperature. DFT can also misrank two forms, as r²SCAN puts rutile above anatase, and hcp Co above bcc.", "The gap in r²SCAN is typically 20 to 30% too narrow, by our tests."], "values": {"has_imaginary_modes": false, "highest_frequency_cm-1": 864, "optical_frequencies_at_gamma_cm-1": [58, 102, 124, 134, 184, 202, 204, 222, 226, 254, 303, 312, 318, 341, 343, 350, 364, 395, 410, 435, 438, 498, 509, 513, 516, 523, 551, 554, 613, 641, 713, 789, 864], "frequencies_at_zone_boundary_cm-1": {"q = (1/2, 0, 0)": [41, 41, 75, 75, 130, 130, 133, 133, 212, 212, 215, 215, 300, 300, 333, 333, 335, 335, 373, 373, 423, 423, 474, 474, 504, 504, 518, 518, 534, 534, 628, 628, 709, 709, 863, 863], "q = (1/2, 0, 1/2)": [69, 69, 86, 86, 129, 129, 192, 192, 243, 243, 249, 249, 267, 267, 302, 302, 304, 304, 372, 372, 377, 377, 430, 430, 507, 507, 516, 516, 574, 574, 597, 597, 773, 773, 812, 812], "q = (0, 0, 1/2)": [86, 86, 94, 94, 129, 129, 155, 155, 234, 234, 250, 250, 275, 275, 300, 300, 338, 338, 347, 347, 383, 383, 430, 430, 506, 506, 516, 516, 578, 578, 597, 597, 767, 767, 821, 821], "q = (0, 1/2, 0)": [138, 138, 146, 146, 183, 183, 259, 259, 276, 276, 278, 278, 331, 331, 340, 340, 358, 358, 359, 359, 428, 428, 448, 448, 555, 555, 575, 575, 594, 594, 603, 603, 709, 709, 710, 710], "q = (1/2, 1/2, 0)": [144, 144, 144, 144, 222, 222, 222, 222, 271, 271, 271, 271, 328, 328, 328, 328, 378, 378, 378, 378, 431, 431, 431, 431, 573, 573, 573, 573, 592, 592, 592, 592, 710, 710, 710, 710], "q = (1/2, 1/2, 1/2)": [144, 144, 144, 144, 219, 219, 219, 219, 244, 244, 244, 244, 332, 332, 332, 332, 387, 387, 387, 387, 430, 430, 430, 430, 560, 560, 560, 560, 597, 597, 597, 597, 712, 712, 712, 712], "q = (0, 1/2, 1/2)": [144, 144, 144, 144, 180, 180, 229, 229, 237, 237, 284, 284, 322, 322, 335, 335, 358, 358, 419, 419, 421, 421, 443, 443, 532, 532, 567, 567, 597, 597, 608, 608, 709, 709, 713, 713]}, "dispersion_cm-1": {"(ζ, 0, 0)": {"ζ = 0": [0, 0, 0, 58, 102, 124, 134, 184, 202, 204, 226, 254, 279, 303, 312, 341, 343, 350, 364, 385, 410, 435, 438, 498, 499, 509, 513, 516, 523, 554, 613, 641, 705, 713, 862, 864], "ζ = 1/4*": [27, 36, 43, 80, 95, 126, 133, 182, 191, 207, 221, 239, 283, 314, 321, 330, 341, 346, 365, 381, 414, 432, 451, 492, 500, 508, 515, 521, 521, 548, 618, 637, 706, 712, 863, 864], "ζ = 1/2": [41, 41, 75, 75, 130, 130, 133, 133, 212, 212, 215, 215, 300, 300, 333, 333, 335, 335, 373, 373, 423, 423, 474, 474, 504, 504, 518, 518, 534, 534, 628, 628, 709, 709, 863, 863]}, "(0, ζ, 0)": {"ζ = 0": [0, 0, 0, 58, 102, 124, 134, 202, 204, 222, 226, 254, 303, 312, 318, 341, 343, 350, 364, 395, 405, 410, 438, 498, 509, 513, 516, 523, 551, 554, 613, 641, 713, 787, 789, 864], "ζ = 1/4*": [112, 114, 120, 148, 198, 212, 233, 241, 246, 260, 261, 265, 321, 329, 330, 340, 342, 369, 374, 377, 396, 412, 469, 478, 482, 486, 523, 540, 572, 592, 596, 624, 687, 759, 763, 813], "ζ = 1/2": [138, 138, 146, 146, 183, 183, 259, 259, 276, 276, 278, 278, 331, 331, 340, 340, 358, 358, 359, 359, 428, 428, 448, 448, 555, 555, 575, 575, 594, 594, 603, 603, 709, 709, 710, 710]}, "(0, 0, ζ)": {"ζ = 0": [0, 0, 0, 58, 102, 124, 134, 184, 202, 207, 222, 226, 254, 303, 312, 318, 341, 343, 350, 364, 395, 410, 435, 493, 498, 509, 513, 516, 523, 551, 613, 641, 705, 789, 829, 864], "ζ = 1/4*": [55, 63, 79, 84, 104, 118, 143, 197, 202, 215, 237, 241, 271, 277, 303, 312, 328, 346, 353, 354, 384, 424, 434, 436, 501, 508, 516, 521, 549, 562, 612, 618, 735, 784, 826, 839], "ζ = 1/2": [86, 86, 94, 94, 129, 129, 155, 155, 234, 234, 250, 250, 275, 275, 300, 300, 338, 338, 347, 347, 383, 383, 430, 430, 506, 506, 516, 516, 578, 578, 597, 597, 767, 767, 821, 821]}}, "density_of_states": {"bin_width_cm-1": 50, "percent_of_modes": [0, 3, 9, 4, 10, 8, 12, 10, 7, 5, 7, 9, 4, 0, 5, 3, 2, 0]}, "mean_frequency_cm-1": 395, "mean_frequency_by_element_cm-1": {"Ti": 289, "O": 448}, "debye_temperature_of_the_mean_frequency_K": 757, "widest_gap_cm-1": 46, "branch_groups": [{"branches": 32, "range_cm-1": [0, 641], "kinetic_energy_percent": {"O": 64, "Ti": 36}}, {"branches": 4, "range_cm-1": [687, 864], "kinetic_energy_percent": {"O": 88, "Ti": 12}}], "zero_point_energy_meV_per_atom": 73.4, "vibrational_free_energy_meV_per_atom": {"50 K": 73, "100 K": 72, "200 K": 66, "298 K": 52, "600 K": -24, "1000 K": -179}, "vibrational_entropy_J_per_K_mol_atoms": {"50 K": 0.7, "100 K": 3.1, "200 K": 9.9, "298 K": 16.4, "600 K": 31.0, "1000 K": 43.0}, "isochoric_heat_capacity_J_per_K_mol_atoms": {"50 K": 1.7, "100 K": 6.0, "200 K": 13.9, "298 K": 18.3, "600 K": 22.8, "1000 K": 24.1}, "isochoric_specific_heat_at_298_K_J_per_g_K": 0.686, "mean_on_site_force_constant_N_per_m": {"Ti": 325, "O": 219}, "rms_displacement_along_one_axis_at_298_K_Å": {"Ti": 0.077, "O": 0.076}, "rms_displacement_along_one_axis_at_0_K_Å": {"Ti": 0.042, "O": 0.054}, "rms_displacement_by_axis_at_298_K_Å": {"Ti": {"a": 0.078, "b": 0.067, "c": 0.084}, "O": {"a": 0.077, "b": 0.068, "c": 0.082}}}, "measured": ["Measured on TiO2 (rutile, P42/mnm): Debye temperature 780 K (low-temperature limit).", "Measured on TiO2 (tetragonal): Debye temperature 760 K (single crystal).", "Measured on TiO2 (rutile, P42/mnm): Debye temperature 778 K (295 K, calorimetric, specific heat).", "Measured on TiO2 (phase not stated): heat capacity 56.7 J/(mol K), or 18.9 J/(K·mol of atoms) (298 K).", "Measured on TiO2 (rutile, P42/mnm): heat capacity 13.5 cal/(mol K) (298 K).", "Measured on TiO2 (tetragonal): heat capacity 56.7 J/(mol K), or 18.9 J/(K·mol of atoms) (311 K).", "Measured on TiO2 (P42/mnm): highest zone-centre phonon 828 cm⁻¹ (300 K, polarised Raman).", "Measured on TiO2 (rutile, P42/mnm): highest zone-centre phonon 24.78 THz, or 826.6 cm⁻¹ (B2g mode, Raman scattering).", "Measured on TiO2 (rutile, P42/mnm): highest zone-centre phonon 826 cm⁻¹ (single crystal, B2g mode).", "Measured on TiO2 (P42/mnm): standard entropy 16.7 J/(K·mol of atoms) (polycrystal, 298.15 K, relaxation calorimetry).", "Measured on TiO2 (rutile, P42/mnm): standard entropy 49.92 J/(mol K) (298.15 K).", "Measured on TiO2 (phase not stated): standard entropy 50.33 J/(mol K) (298 K)."], "structure": {"cell": {"a": 9.402, "b": 2.959, "c": 4.887}, "sites": [["Ti", "4c", 0.1365, 0.25, 0.0867], ["O", "4c", 0.2648, 0.25, 0.3785], ["O", "4c", 0.4736, 0.25, 0.7075]], "relaxed_in": "r²SCAN", "starting_structure": "a measured one from the Crystallography Open Database"}, "ground_state": {"method": "r²SCAN", "program": "dft", "energy_above_hull_meV_per_atom": 57, "magnetic_order": "none"}, "notes_on_the_results": {"notes": ["The optical frequencies at Γ are without the shift of the longitudinal modes, which takes none above the highest.", "The zone's boundary is listed only where a wave doubles the cell. The softest mode there has 60% of its kinetic energy on Ti and 40% on O, and moves the atoms mostly along c. O moves furthest.", "The remaining notes are on the crystal's structure and ground state.", "The crystal lies 57 meV per atom above another structure of this formula, a measured one (COD 7206075) in space group I4_1/amd."]}, "run_times": {"this_property": ["r²SCAN single point, 13 runs (12 atoms, 128 k-points): 9 to 22 s each on 4 vCPUs (AMD EPYC), summing to 4.0 min.", "r²SCAN single point, 56 runs: from 12 s (24 atoms, 64 k-points) to 38 s (48 atoms, 32 k-points) on 16 vCPUs (AMD EPYC), summing to 21 min.", "r²SCAN DFPT permittivity and Born charges with their ground state (12 atoms, 64 k-points, further k-points of its own for the field's response): 11 s on 16 vCPUs (AMD EPYC).", "phonopy, phonon spectrum and thermal properties from given force constants (12 atoms): 3 s on 4 vCPUs (AMD EPYC).", "phonopy, phonon density of states from given force constants (12 atoms): 2 s on 4 vCPUs (AMD EPYC).", "phonopy, phonon dispersion from given force constants (12 atoms): 1 s on 4 vCPUs (AMD EPYC).", "Together these used 5.9 vCPU-hours."]}}